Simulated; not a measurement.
{"formula": "Ta3NbS6", "space_group": "P6_322", "property": "Bader charges", "method": {"name": "r²SCAN, with Bader's analysis of the density", "program": "our DFT code", "known_error": "In our tests on over 100 crystals, our DFT code's and VASP's mean charges of an element differed by 0.01 e in the median, and by about 0.3 e at most, in perchlorates, where our DFT code's match a calculation with all the electrons."}, "notes": ["A Bader charge is not an oxidation state: in a salt it's usually smaller, and in an alloy it also counts how the atoms share the space.", "Our own script averages the atoms' charges, and gives any maximum of the density on a bond between two like atoms of a non-metal or metalloid to those atoms.", "The values leave out spin–orbit coupling.", "The remaining notes are on the crystal's structure and ground state.", "r²SCAN can choose the wrong magnetic order, or give one to a crystal that really has none."], "caution": "The crystal's structure or ground state is in some doubt; see the notes after the results.", "values": {"mean_charges_e": {"Ta": 1.63, "Nb": 1.58, "S": -1.08}, "mean_basin_volumes_Å3": {"Ta": 13.3, "Nb": 14.5, "S": 21.6}}, "structure": {"cell": {"a": 5.774, "c": 12.749}, "sites": [["Ta", "2a", 0, 0, 0], ["Ta", "4f", "1/3", "2/3", 0.5015], ["Nb", "2c", "1/3", "2/3", 0.25], ["S", "12i", 0.0002, 0.3318, 0.8772]], "relaxed_in": "r²SCAN", "starting_structure": "a calculated one from the Open Quantum Materials Database"}, "ground_state": {"method": "r²SCAN", "program": "our DFT code", "energy_above_hull_meV_per_atom": 0, "magnetic_order": "antiferromagnetic"}, "notes_on_the_results": {"notes": ["The remaining notes are on the crystal's structure and ground state.", "Calculated moments can open a gap as narrow as this crystal's in one that is really a metal, as r²SCAN's do in TaSe₂, though a real gap may also be wider."]}, "run_times": {"this_property": ["Our DFT code, r²SCAN single point with Bader charges (20 atoms, 147 k-points, spin-polarised): 39 s on 16 vCPUs (AMD EPYC)."]}}